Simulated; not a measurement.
{"formula": "C8H10K4O13", "space_group": "C2", "property": "band gap", "method": {"name": "HSE06, without phonons or spin–orbit coupling, but for the values that name the coupling", "program": "dft"}, "notes": ["Coordinates of k are in the reciprocal axes of the conventional cell."], "structure": {"cell": {"a": 15.364, "b": 4.975, "c": 12.489, "beta": 127.84}, "sites": [["K", "4c", 0.1203, 0, 0.3873], ["K", "4c", 0.16, 0.4742, 0.1581], ["H", "4c", 0.0266, 0.9735, 0.9642], ["H", "4c", 0.0163, 0.4726, 0.599], ["H", "4c", 0.1123, 0.9523, 0.6303], ["H", "4c", 0.1424, 0.2594, 0.8114], ["H", "4c", 0.2048, 0.947, 0.0246], ["C", "4c", 0.0582, 0.5706, 0.8336], ["C", "4c", 0.0948, 0.5778, 0.669], ["C", "4c", 0.1417, 0.4799, 0.8114], ["C", "4c", 0.1687, 0.5019, 0.6299], ["O", "2a", 0, 0.0955, 0], ["O", "4c", 0.0379, 0.4811, 0.2478], ["O", "4c", 0.0762, 0.8583, 0.6625], ["O", "4c", 0.0896, 0.7352, 0.9283], ["O", "4c", 0.1816, 0.2556, 0.6205], ["O", "4c", 0.2108, 0.6902, 0.6089], ["O", "4c", 0.2485, 0.5857, 0.9072]], "relaxed_in": "r²SCAN+rVV10", "starting_structure": "a measured one from the Crystallography Open Database"}, "values": {"band_gap_eV": 6.32, "gap_type": "indirect", "valence_top_at": "zone-boundary point k = (1, 0, −0.5)", "conduction_bottom_at": "zone-boundary point k = (0, 0, 0.5)", "least_direct_gap_eV": 6.37, "least_direct_gap_at": "zone-boundary point k = (1, 0, −0.5)", "band_gap_with_spin_orbit_eV": 6.32}, "ground_state": {"method": "r²SCAN+rVV10", "program": "dft", "energy_above_hull_meV_per_atom": 124, "band_gap_eV": 5.0, "magnetic_order": "none"}, "notes_on_the_results": {"notes": ["Spin–orbit coupling doesn't change the gap in r²SCAN on this structure, and so is taken not to change HSE06's."], "on_the_method": {"known_error": "In our tests on 19 crystals other than halides to which it gave over 6 eV, HSE06 missed the measured gap, mostly an edge of absorption, by 0.65 eV on average, and was usually too narrow."}}, "run_times": {"this_property": ["HSE06 single point with band energies (35 atoms, 24 k-points, bands at 3 k-points): 44 s on 16 vCPUs (AMD EPYC).", "r²SCAN single point (35 atoms, 30 k-points): 21 s on 4 vCPUs (AMD EPYC).", "r²SCAN single point (35 atoms, 108 k-points): 15 s on 16 vCPUs (AMD EPYC).", "r²SCAN single point with band energies, 2 runs (35 atoms, 30 k-points): 19 s (bands at 36 k-points) and 24 s (bands at 82 k-points) on 16 vCPUs (AMD EPYC).", "r²SCAN+SOC single point with band energies (35 atoms, 30 k-points, with a search for the band edges over many further k-points): 1.7 min on 16 vCPUs (AMD EPYC).", "Together these used 55 vCPU-minutes.", "Of these, the runs added for a study of the band edges with spin–orbit coupling (methods run: r²SCAN, r²SCAN+SOC) used 44 vCPU-minutes.", "A calculation may also rest on runs that weren't added for it."]}}